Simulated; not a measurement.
{"formula": "Cs2NaAlSb2", "space_group": "Ibam", "property": "refractive index and optical absorption", "method": {"name": "r²SCAN+rVV10 by independent particles, moved to HSE06's gap, without excitons, local fields, phonons or spin–orbit coupling", "program": "dft", "known_error": "In our tests on 54 crystals with direct gaps over 1.2 eV, it missed the refractive index measured below the gap by 3% on average, while Abbe numbers were about a quarter too high, and absorption near the edge was often only half the measured."}, "notes": ["If p, d or f levels of Sb form a band edge, spin–orbit coupling mixes them, which can brighten a weak or forbidden transition, though not one that parity forbids, and can shrink the spread between polarisations.", "The onsets share the error of HSE06's gap. In our tests on 150 semiconductors to which it gave 1 to 4 eV, HSE06 missed the measured gap by 0.3 eV on average, and was up to about 1 eV too narrow in ionic ones.", "The remaining notes are on the crystal's structure and ground state.", "The gap in r²SCAN+rVV10 is typically 20 to 30% too narrow, by our tests.", "With spin–orbit coupling a gap in r²SCAN+rVV10 is usually too narrow, so it needn't be nearer the real one than the gap without."], "caution": "Some of these results are doubtful; see the notes after them.", "values": {"refractive_index_at_long_wavelengths": 2.68, "electronic_permittivity": 7.17, "refractive_index_at_589_nm": 3.33, "refractive_index_at_589_nm_by_polarisation": {"along a": 3.3, "along b": 3.09, "along c": 3.57}, "birefringence_at_long_wavelengths": 0.192, "birefringence_at_589_nm": 0.488, "abbe_number": null, "onset_of_direct_absorption_at_1_per_μm_eV": 1.98, "onset_above_band_gap_eV": 0.21, "onset_of_direct_absorption_at_10_per_μm_eV": 2.44, "direct_absorption_at_589_nm_per_μm": 3.2, "efficiency_of_an_ideal_solar_cell_0.5_μm_thick_by_direct_absorption_percent": 20.4}, "structure": {"cell": {"a": 7.302, "b": 16.912, "c": 7.082}, "sites": [["Cs", "8j", 0.2282, 0.173, 0], ["Na", "4a", 0, 0, 0.25], ["Al", "4b", 0.5, 0, 0.25], ["Sb", "8j", 0.2047, 0.4121, 0]], "relaxed_in": "r²SCAN+rVV10", "starting_structure": "a calculated one, made by putting other elements into a structure from the Materials Project or the Crystallography Open Database and relaxing it with the learned potential PET-OMat"}, "ground_state": {"method": "r²SCAN+rVV10", "program": "dft", "energy_above_hull_meV_per_atom": 0, "magnetic_order": "none"}, "notes_on_the_results": {"notes": ["Every transition is moved up by 0.28 eV, which makes the least direct gap 1.87 eV, as in HSE06. The band gap in HSE06 is 1.77 eV, and without phonons nothing is absorbed between the two.", "The transition across r²SCAN+rVV10's least direct gap, at Γ, is forbidden or nearly so: its Kane energy 2|p|²/m is under 0.01 eV. The first transition at that point whose mean Kane energy is 1 eV or more lies 0.33 eV higher.", "Some polarisation reaches 1 per μm at 1.95 eV, and at 2.05 eV all of them do, a spread of 0.10 eV. By axis, it is first reached at 1.98 eV along a, 2.05 eV along b and 1.95 eV along c.", "Up to 9 eV, the mean ε₂, smoothed by 0.1 eV, has a peak of 14 at 3.7 eV.", "Light of 589 nm lies above the direct gap, so the index there is the real part of a complex one, which we haven't tested and which can change fast with the wavelength. The mean index rises by 0.3922 from 656 to 486 nm, for an Abbe number of 5.9, which doesn't count, since the crystal absorbs at or near those wavelengths.", "Sunlight (AM1.5G) offers 20.5 mA/cm² above the band gap of 1.77 eV, of which a film 500 nm thick on a mirror, with no reflection at its front, absorbs 15.2 by direct transitions. With only the radiative loss of a perfect absorber with that gap, a film's efficiency would be 20.4%.", "Spin–orbit coupling, which is left out, narrows the least direct gap by 0.19 eV, and may move the onsets by as much. The absorption at 589 nm could then be much stronger."]}, "run_times": {"this_property": ["HSE06 single point with band energies (12 atoms, 32 k-points, bands at 9 k-points): 30 s on 16 vCPUs (Intel Xeon).", "r²SCAN+rVV10 single point with independent-particle optics (12 atoms, 36 k-points, 18-point k-mesh for the optics, 135 bands, k·p interpolation between the k-points): 1.8 min on 4 vCPUs (Intel Xeon).", "r²SCAN+rVV10 single point with independent-particle optics (12 atoms, 36 k-points, 1 k-point for the optics, 26 empty bands): 55 s on 4 vCPUs (Intel Xeon).", "Together these used 19 vCPU-minutes."]}}